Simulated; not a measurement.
{"formula": "BaSr3O4", "space_group": "Cmmm", "property": "point defect", "of": {"defect": "Ba vacancy"}, "method": {"name": "HSE06 supercell at one k-point, with the atoms held where r²SCAN left them after a search in PBEsol, and corrected for its size", "program": "VASP 6.6.1, with our DFT code for the band gap and the permittivities, and pydefect 0.10.1 for the correction", "known_error": "This sort of defect wasn't checked systematically, but donors' levels deeper than 0.1 eV were 0.3 eV from measured ones on average, and anion vacancies' 0.5 eV; it binds localised holes less deeply than our study in r²SCAN, by up to 2 eV in the widest gaps."}, "notes": ["Charges from +2 to −2 were calculated, in a supercell of 48 atoms whose images lie 9.8 Å apart. There, at one mean-value k-point, away from Γ, VASP relaxed 13 defect structures with PBEsol, and then, with r²SCAN, the best at each charge that the defect held. A relaxation stops, often at its first step in the second functional, once it is predicted to gain under 4 meV more in the first or 8 meV in the second, and that gain is counted. One that runs out of steps may have up to 50 meV left. The size correction (after Kumagai and Oba) uses a static permittivity of 23 to 25 by axis.", "At a charge of 0 or above, the vacancy's holes can bond the anions around it in many ways. So further starting structures brought those anions together, or moved one towards the empty site. The most promising new structures, if any, were also relaxed in r²SCAN, and count where it finds them clearly lower. A still lower one isn't ruled out.", "The remaining notes are on the crystal's structure and ground state.", "The gap in r²SCAN is typically 20 to 30% too narrow, by our tests."], "caution": "Some of these results are doubtful; see the notes after them.", "values": {"host_band_gap_eV": 4.17, "stable_charges": [0, -1, -2], "further_charges_may_be_stable": true, "transition_levels": [{"charges": "0/-1", "above_valence_band_eV": null, "below_conduction_band_eV": null}, {"charges": "-1/-2", "above_valence_band_eV": 0.67, "below_conduction_band_eV": 3.5}]}, "structure": {"cell": {"a": 7.45, "b": 10.521, "c": 3.715}, "sites": [["Ba", "2a", 0, 0, 0], ["Sr", "2b", 0.5, 0, 0], ["Sr", "4f", 0.25, 0.25, 0.5], ["O", "4h", 0.261, 0, 0.5], ["O", "4i", 0, 0.255, 0]], "relaxed_in": "r²SCAN", "starting_structure": "a calculated one from the Alexandria database"}, "ground_state": {"method": "r²SCAN", "program": "our DFT code", "energy_above_hull_meV_per_atom": 26, "magnetic_order": "none"}, "notes_on_the_results": {"notes": ["VASP then ran HSE06 on two of the defect's structures and on the perfect cell, with the atoms held. Those are the states that were stable in r²SCAN or might become so, and the hybrid hasn't tested any other charge. The valence-band top is the perfect cell's highest level, moved by r²SCAN's step from its k-point to the true top, and the gap of 4.2 eV is HSE06's by our DFT code.", "As the Fermi level rises through the gap, the defect's charge goes from 0 to −1, then −2. (0/−1) isn't settled: at a charge of 0, a further hole may well be held like the one before it, but this method can't show by how much. (−1/−2) lies 0.67 eV above the valence-band top and 3.50 eV below the conduction-band bottom. It isn't known whether the defect can turn positive.", "Counting from the valence-band top, the study from r²SCAN's energies, in the same gap, has (0/−1) not settled; (−1/−2) at 1.11 eV. That study's energy at a charge of −1 isn't plain r²SCAN's, whose self-interaction tends to spread a carrier. The trapped hole's energy is taken from its orbital, as calculated in the same structure without that carrier.", "At a charge of −2, its 6 nearest O (at first 2.69 Å away) move about 0.15 Å outwards. At a charge of −1, with one unpaired electron and 67% of the atoms' spin on one O, its 6 nearest O (at first 2.69 Å away) move about 0.15 Å outwards.", "With self-interaction taken out, the study in r²SCAN traps a hole 1.11 eV from the valence-band top, at a charge of −1. Methods can differ by half an eV or more on such a carrier, even on one structure.", "The study in r²SCAN has these doubts, which the hybrid hasn't tested. With the Fermi level at the valence-band top, Sr on Ba's site and a distant vacancy of Sr together cost 0.9 eV less, so there this vacancy may turn into such a pair.", "HSE06 often makes so wide a gap too narrow, by a few tenths of an eV or, in the widest, by over 2 eV, so levels may lie further from one edge or both than is given, and one just inside the true gap may be missed.", "The remaining notes are on the crystal's structure and ground state.", "Learned potentials relaxed some other structures of this formula and put them higher, and DFT didn't calculate them, so one may still be lower."]}, "run_times": {"this_property": ["Our DFT code, r²SCAN single point (8 atoms, 54 k-points): 6 s on 4 vCPUs (AMD EPYC).", "Our DFT code, HSE06 single point with band energies (8 atoms, 45 k-points, bands at 3 k-points): 23 s on 16 vCPUs (AMD EPYC).", "Our DFT code, r²SCAN single point with band energies (8 atoms, 128 k-points, bands at 4 k-points): 5 s on 4 vCPUs (AMD EPYC).", "Our DFT code, r²SCAN DFPT Γ-point phonons, permittivity and Born charges with their ground state (8 atoms, 54 k-points, further k-points of its own for the field's response): 15 s on 16 vCPUs (AMD EPYC).", "pydefect, finite-size charge corrections, 19 runs: 2 to 4 s each on 4 vCPUs, summing to 44 s.", "Its runs, timed or not, include those on the perfect crystal, and the semilocal search for the defect's structures."]}}